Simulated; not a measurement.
{"formula": "Mg2AgIn", "space_group": "I4/mmm", "property": "plasma frequency and Fermi velocity", "method": {"name": "r²SCAN", "program": "The DFT code and BoltzTraP2 26.3.1", "known_error": "In our tests on 28 metals, its plasma frequencies missed the measured ones by 13% in the median and were mostly too high, most of all in the magnets Fe and FeSn, at 1.7 and 2.6 times the measured."}, "notes": ["BoltzTraP2 interpolated the bands from 1590 irreducible k-points. The sums over the Fermi surface are at 300 K, without spin–orbit coupling. The plasma frequency is Drude's, unscreened. All electrons are taken to have one mean free path λ, which isn't calculated. Correlations that make electrons heavier are left out."], "caution": "The crystal's structure or ground state is in some doubt; see the notes after the results.", "values": {"plasma_frequency_eV": 7.61, "rms_fermi_velocity_1e5_m_per_s": 12.1, "resistivity_times_mean_free_path_1e-16_ohm_m2": 10.8, "lowest_plasma_frequency_eV": 7.41, "highest_plasma_frequency_eV": 7.71, "resistivity_times_mean_free_path_along_best_axis_1e-16_ohm_m2": 10.5, "resistivity_times_mean_free_path_along_worst_axis_1e-16_ohm_m2": 11.4}, "structure": {"cell": {"a": 4.49, "c": 8.022}, "sites": [["Mg", "4d", 0, 0.5, 0.25], ["Ag", "2a", 0, 0, 0], ["In", "2b", 0, 0, 0.5]], "relaxed_in": "r²SCAN", "starting_structure": "a calculated one from the Alexandria database"}, "ground_state": {"method": "r²SCAN", "program": "dft", "energy_above_hull_meV_per_atom": 36, "magnetic_order": "none"}, "notes_on_the_results": {"notes": ["The plasma frequency is 7.71 eV in the ab plane and 7.41 along c, with a root mean square of 7.61. On their own k-mesh, these sums have 0.30 states per eV and atom at the Fermi level.", "The resistivity times λ is 10.5 × 10⁻¹⁶ Ω m² in the ab plane and 11.4 along c, with a harmonic mean of 10.8.", "The remaining notes are on the crystal's structure and ground state.", "Another structure of this formula, one from Alexandria in space group P4/mmm, lies 20 meV per atom below the crystal."]}, "run_times": {"this_property": ["r²SCAN single point with band energies, 6 runs (4 atoms, 600 k-points): from 8 s (bands at 89 k-points) to 33 s (bands at 320 k-points) on 4 vCPUs (Intel Xeon), summing to 1.8 min.", "r²SCAN single point with band energies (4 atoms, 600 k-points, bands at 1,590 k-points): 12 s on 16 vCPUs (Intel Xeon).", "BoltzTraP2, band interpolation and Boltzmann transport, 4 runs (4 atoms, 5 bands): from 9 s (288 irreducible k-points) to 21 s (1,590 irreducible k-points) on 4 vCPUs (Intel Xeon), summing to 59 s.", "Together these used 14 vCPU-minutes."]}}